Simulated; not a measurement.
{"formula": "Ta2WBe2", "space_group": "P4/mbm", "property": "optical response and colour of a metal", "method": {"name": "r²SCAN", "program": "dft", "known_error": "In our tests on 21 metals, its reflectance near 633 nm missed the measured one by 4 percentage points in the median, but by 19 to 28 in copper, TiN and AuAl₂, and in an earlier test by 38 in VN."}, "notes": ["The spectrum is that of independent particles, without local fields or spin–orbit coupling. The free electrons' damping isn't calculated, but taken as 0.1 eV. The transitions between bands are smeared by 0.1 eV, and their lifetimes, which would smooth peaks and dips, are left out.", "A reflectance is a flat surface's at normal incidence, and the colour is that of its mirror reflection in daylight. They and ε are means over polarisations. The film is free-standing and has that mean ε, and the sunlight is AM1.5G. The sphere is far smaller than the wavelength, and a value for a range is a mean over photon energy.", "The lowest plasmon is taken as the first energy at which ε₁ rises through zero with an ε₂ under 2, or under 5 if that zero is sharp. The strongest peak of energy loss can lie far higher. Over 8 eV ε₁ often grazes zero, so the plasmon can be many eV wide, and another zero could have counted. Its energy hasn't been tested against measurement."], "values": {"unscreened_plasma_energy_of_free_electrons_eV": 4.66, "least_unscreened_plasma_energy_over_polarisations_eV": 4.01, "polarisation_of_plasmon_and_onset": "along c", "lowest_plasmon_eV": 21.98, "interband_onset_eV": null, "reflectance_percent": {"450 nm": 48, "550 nm": 46, "633 nm": 51, "650 nm": 53}, "permittivity_at_633_nm": {"ε1": 0.12, "ε2": 18}, "interband_ε2": {"0.5 eV": 47, "0.75 eV": 40, "1 eV": 33, "1.25 eV": 26, "1.5 eV": 24, "2 eV": 17, "3 eV": 17, "5 eV": 12}, "colour_CIELAB": {"L*": 74, "a*": 4, "b*": -1, "C*": 4}, "sunlight_absorbed_by_an_opaque_piece_percent": 44, "daylight_through_a_10_nm_film_percent": 27, "width_of_hyperbolic_range_eV": 0.0, "absorption_of_a_small_sphere_in_water_um2_per_um3": {"400 to 700 nm": 13, "700 to 1350 nm": 5.4}, "mean_interband_ε2_from_800_to_2500_nm": 34}, "structure": {"cell": {"a": 6.378, "c": 3.308}, "sites": [["Ta", "4g", 0.1799, 0.6799, 0], ["W", "2b", 0, 0, 0.5], ["Be", "4h", 0.3838, 0.8838, 0.5]], "relaxed_in": "r²SCAN", "starting_structure": "a calculated one from the Open Quantum Materials Database"}, "ground_state": {"method": "r²SCAN", "program": "dft", "energy_above_hull_meV_per_atom": 0, "magnetic_order": "none"}, "notes_on_the_results": {"notes": ["The free electrons' plasma energy is 4.66 eV (4.0 across c and 5.7 along c). The plasmon is given for light polarised along c, where the crystal conducts best. That polarisation's ε₁ first rises through zero at 1.90 eV, but with an ε₂ of 13 that is too damped to count as a plasmon. The lowest zero that is sharp, or has little loss, is the plasmon at 21.98 eV.", "For light polarised along c, the ε₂ of the transitions between bands is already over 1 at 0.3 eV, the lowest energy that is looked at, so no onset is given. A clear window, in which it stays under 1 just above the plasmon, is looked for only where the plasmon lies under 5 eV.", "At 633 nm, by axis, ε is −0.28 + 20i across c and 0.92 + 13i along c. Depending on the polarisation, it reflects 54% across c and 45% along c, a contrast of 9 points.", "The absorption of a small sphere of it in water has no strong, clear peak between 0.5 and 5 eV, but rises to 44 μm² per μm³ by 5 eV. The sphere's plasmon needs ε₁ near −3.5 and a small ε₂.", "From 1.24 eV to 1.78 eV, ε₁ is negative for one polarisation and positive for another, and that is the widest of several such stretches. But to count as hyperbolic it has to be larger in size than ε₂ in both, and no such range is 0.05 eV wide. Within that stretch it comes nearest at 1.44 eV, where ε is 3.4 + 29i across c and −3.4 + 18i along c."]}, "run_times": {"this_property": ["r²SCAN single point with independent-particle optics (10 atoms, 448 k-points, 112-point k-mesh for the optics, 119 bands, k·p interpolation between the k-points): 92 s on 4 vCPUs (Intel Xeon)."]}}